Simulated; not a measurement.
{"formula": "CsBi4Te6", "space_group": "C2/m", "property": "a calculation that gave no result", "of": "relaxed structure and ground state", "method": {"name": "HSE06", "program": "VASP 6.6.1", "in_general": "The crystal is relaxed with density functional theory in VASP, a plane-wave PAW code, using HSE06, a hybrid functional with a quarter of exact exchange at short range, with spin. DFT starts from a learned potential's guess (PET-MAD or PET-OMat) where that lies near the starting structure, and from the starting structure too where the guess goes far. A few collinear magnetic orders are tried wherever a moment survives, and the relaxation keeps the starting symmetry unless such an order lowers it. All this is at 0 K, for perfectly ordered crystals, without zero-point energy, spin–orbit coupling, a Hubbard U or long-range dispersion forces. VASP gives the energies, forces and stresses, and our own optimiser moves the atoms and the cell, with the stress corrected for the finite cutoff."}, "notes": ["Its times may leave out other runs that it had begun."], "structure": {"relaxed_in": null, "starting_structure": "a measured one from the Crystallography Open Database", "before_relaxation": {"space_group": "C2/m", "cell": {"a": 51.68, "b": 4.385, "c": 14.458, "beta": 101.48}, "sites": [["Cs", "4i", 0.0544, 0, 0.0091], ["Cs", "4i", 0.313, 0, 0.984], ["Bi", "4i", 0.015, 0, 0.2875], ["Bi", "4i", 0.0395, 0, 0.636], ["Bi", "4i", 0.1362, 0, 0.2502], ["Bi", "4i", 0.1627, 0, 0.5917], ["Bi", "4i", 0.2647, 0, 0.2411], ["Bi", "4i", 0.2876, 0, 0.5888], ["Bi", "4i", 0.3856, 0, 0.2222], ["Bi", "4i", 0.4115, 0, 0.5632], ["Te", "4i", 0.0799, 0, 0.2845], ["Te", "4i", 0.1043, 0, 0.6001], ["Te", "4i", 0.1235, 0, 0.921], ["Te", "4i", 0.202, 0, 0.2563], ["Te", "4i", 0.2249, 0, 0.5766], ["Te", "4i", 0.2396, 0, 0.9015], ["Te", "4i", 0.3245, 0, 0.2572], ["Te", "4i", 0.3467, 0, 0.5726], ["Te", "4i", 0.3772, 0, 0.891], ["Te", "4i", 0.4426, 0, 0.2194], ["Te", "4i", 0.4678, 0, 0.5388], ["Te", "4i", 0.4924, 0, 0.8594]]}}, "notes_on_the_results": {"notes": ["The cell is over our size limit for HSE06 in VASP, which counts its volume, electrons and k-points."]}, "run_times": {"this_calculation": ["The learned potential PET-MAD, first guess at the structure, which DFT may not use (44 atoms): 12 s on 4 vCPUs (AMD EPYC).", "VASP, r²SCAN single point, 2 runs (44 atoms, 10 k-points, spin-polarised, light settings): 32 to 37 min each on 16 vCPUs.", "The learned potential PET-OMat, finite-difference Hessian to precondition DFT's relaxation, 3 runs (44 atoms): 13 to 16 s each on 4 vCPUs, summing to 44 s.", "VASP, r²SCAN relaxation, 3 runs (44 atoms): from 58 min (10 k-points, 5 steps) to 6.2 h (40 k-points, 11 steps) on 32 vCPUs (Intel Xeon), summing to 9.5 h.", "Together these used 322 vCPU-hours."]}}